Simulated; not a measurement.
{"formula": "La3Ir4Zn7", "space_group": "C2/m", "property": "Bader charges", "method": {"name": "r²SCAN, with Bader's analysis of the density", "program": "our DFT code", "known_error": "In our tests on over 100 crystals, our DFT code's and VASP's mean charges of an element differed by 0.01 e in the median, and by about 0.3 e at most, in perchlorates, where our DFT code's match a calculation with all the electrons."}, "notes": ["Sites are numbered by element in the order of the structure's list, and are given only where an element's atoms differ by 0.05 e or more.", "A Bader charge is not an oxidation state: in a salt it's usually smaller, and in an alloy it also counts how the atoms share the space.", "Our own script averages the atoms' charges, and gives any maximum of the density on a bond between two like atoms of a non-metal or metalloid to those atoms.", "Electrons between the atoms, as in an electride, count as an atom's unless the density has a maximum there.", "The values leave out spin–orbit coupling."], "structure": {"cell": {"a": 15.299, "b": 4.337, "c": 9.735, "beta": 125.46}, "sites": [["La", "2a", 0, 0, 0], ["La", "4i", 0.3049, 0, 0.2953], ["Ir", "4i", 0.0983, 0, 0.8089], ["Ir", "4i", 0.3204, 0, 0.7088], ["Zn", "2c", 0, 0, 0.5], ["Zn", "4i", 0.1414, 0, 0.4066], ["Zn", "4i", 0.3167, 0, 0.9825], ["Zn", "4i", 0.4906, 0, 0.7254]], "relaxed_in": "r²SCAN", "starting_structure": "a calculated one from the Alexandria database"}, "values": {"mean_charges_e": {"La": 1.5, "Ir": -1.39, "Zn": 0.16}, "charges_of_unlike_sites_e": {"La1": 1.57, "La2": 1.46, "Ir1": -1.37, "Ir2": -1.42, "Zn1": 0.04, "Zn2": 0.21, "Zn3": 0.16, "Zn4": 0.16}, "mean_basin_volumes_Å3": {"La": 20.7, "Ir": 24.4, "Zn": 14.8}}, "ground_state": {"method": "r²SCAN", "program": "our DFT code", "energy_above_hull_meV_per_atom": 50, "magnetic_order": "none"}, "run_times": {"this_property": ["Our DFT code, r²SCAN single point with Bader charges (14 atoms, 375 k-points): 34 s on 16 vCPUs (Intel Xeon)."]}}